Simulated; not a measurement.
{"formula": "IrAsS", "space_group": "P2_13", "property": "second-order optical susceptibility", "method": {"name": "r²SCAN perturbation theory to third order, for the electrons at low frequency with the ions held", "program": "The DFT code, with our own scripts for the figures over directions", "known_error": "In our tests on 17 crystals with gaps over 1.5 eV in r²SCAN, a main entry was typically 15% from the one measured with infrared light and at worst 3 times it, in NaNO₂, and small entries were far rougher."}, "notes": ["The response has local fields but no excitons, and keeps r²SCAN's own gap, which is about 2.0 eV on its k-mesh, though a mesh can miss the band edges.", "d is half of χ⁽²⁾, in Voigt's notation with x, y and z along a, b and c. Symmetry, and Kleinman's at low frequency, gives the entries that aren't listed, and all change sign in the inverted crystal.", "A powder's d is Kurtz and Perry's root mean square over orientations, which ignores phase matching. The largest d is a size, without its sign.", "A direction in square brackets is a lattice vector's.", "The values leave out spin–orbit coupling.", "The remaining notes are on the crystal's structure and ground state.", "The gap in r²SCAN is typically 20 to 30% too narrow, by our tests."], "values": {"powder_d_pm_per_V": 2.49, "largest_d_with_pump_and_harmonic_polarised_alike_pm_per_V": 3.4, "light_polarised_for_that_d": "along [111]", "d_pm_per_V": {"d14": -2.95}, "refractive_index": 3.719, "miller_ratio_pm_per_V": 0.001}, "structure": {"cell": {"a": 5.811}, "sites": [["Ir", "4a", 0.2531, 0.2531, 0.2531], ["As", "4a", 0.6331, 0.6331, 0.6331], ["S", "4a", 0.8628, 0.8628, 0.8628]], "relaxed_in": "r²SCAN", "starting_structure": "a calculated one from the Materials Project"}, "ground_state": {"method": "r²SCAN", "program": "dft", "energy_above_hull_meV_per_atom": 6, "magnetic_order": "none"}, "notes_on_the_results": {"notes": ["Miller's ratio is the powder's d over the cube of the mean linear susceptibility. The run bounds its own numerical error at 0.01 pm/V in an entry of d.", "The remaining notes are on the crystal's structure and ground state.", "The crystal lies 6 meV per atom above another structure of this formula, one built by analogy with a form of IrSbS, in space group Pca2_1."]}, "run_times": {"this_property": ["r²SCAN DFPT Raman tensors and χ⁽²⁾ with their ground state (12 atoms, 4×4×4 k-mesh, further k-points of its own for the field's response): 38 s on 16 vCPUs (AMD EPYC)."]}}